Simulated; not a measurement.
{"formula": "Ba(O2)3", "space_group": "Pbca", "property": "magnetic ground state among collinear orders", "method": {"name": "r²SCAN", "program": "dft", "known_error": "On oxides and halides that come out as metals without a U in our tests, it told rightly whether a magnet has a net moment or is an antiferromagnet in 25 of 44, and gave moments to 32 of 38 that have no magnetic order. Its competing phases and elements may have used any of our builds. Put on one zero, their energies agreed within 0.13 meV per atom in nine of ten, but about one magnetic run in fifty ended in another state."}, "notes": ["The moments are spins alone, and a site's is that within a sphere whose radius is about 0.4 of its atom's shortest bond.", "A label such as O1 counts that element's sites, in the structure's order.", "r²SCAN can give a metal moments that are too large, or that the real one lacks, and can choose the wrong order."], "caution": "Some of these results are doubtful; see the notes after them.", "values": {"magnetic_order": "ferrimagnetic", "kind_of_order_is_decided_in_this_method": false, "net_moment_μB_per_formula_unit": 2.0, "magnetisation_T": 0.21, "site_moments_μB": {"O1": 0.47, "O2": -0.3, "O3": 0.46, "O4": -0.32, "O5": 0.45, "O6": 0.44}, "spin_polarisation_at_fermi_level_percent": -100, "whole_band_gap_of_the_insulating_spin_eV": 0.98, "list_of_orders": [{"order": "the ground state's order (spins opposed in none of the O1–O6 pairs at 2.78 Å, all of the O2–O5 pairs at 2.83 Å, all of the O3–O4 pairs at 2.83 Å and none of the O1–O5 pairs at 2.93 Å)", "energy_meV_per_magnetic_atom": -3.8}, {"order": "spins opposed in none of the O1–O6 pairs at 2.78 Å, all of the O2–O5 pairs at 2.83 Å, none of the O3–O4 pairs at 2.83 Å and all of the O1–O5 pairs at 2.93 Å", "energy_meV_per_magnetic_atom": -0.3}, {"order": "parallel spins", "energy_meV_per_magnetic_atom": 0}]}, "structure": {"cell": {"a": 7.275, "b": 7.117, "c": 16.844}, "sites": [["Ba", "8c", 0.0484, 0.2445, 0.146], ["O", "8c", 0.0813, 0.6951, 0.5149], ["O", "8c", 0.1416, 0.8369, 0.2229], ["O", "8c", 0.182, 0.0593, 0.3858], ["O", "8c", 0.1146, 0.6544, 0.2107], ["O", "8c", 0.1966, 0.0629, 0.8698], ["O", "8c", 0.1647, 0.5618, 0.5484]], "relaxed_in": "r²SCAN", "starting_structure": "a calculated one from the Materials Project"}, "ground_state": {"method": "r²SCAN", "program": "dft", "energy_above_hull_meV_per_atom": 84}, "notes_on_the_results": {"notes": ["A second start reached a lower form with another magnetic state, so the kind of order isn't decided.", "By their coarse meshes of k-points, the list's energies can be several meV off.", "The polarisation is averaged over about 0.1 eV, and is negative since it favours the minority spin.", "The crystal's relaxation moved far from the starting structure.", "Started from a learned potential's guess instead, DFT relaxes the crystal into another form, with space group Pbca and 16.20 Å³ per atom, which is 9 meV per atom lower. That form is antiferromagnetic, with moments of up to 0.57 μB within atomic spheres.", "Another structure of this formula, one from the Materials Project in space group Pbca too but with its atoms arranged differently, lies 13 meV per atom below the crystal.", "Spins are parallel out to 2.70 Å, and opposed in all of the O3–O4 pairs at 2.78 Å and in all of the O2–O5 pairs at 2.83 Å.", "This is the lowest state found from 29 collinear starts. The list's distances and energies, per O, are from rougher runs with fewer k-points, on one structure close to the final one. With the two compared states relaxed and with the full k-points, this state lies 6.8 meV per O below parallel spins. The list leaves out further states, from +0.4 up.", "It is a half-metal, with its gap in the majority spin. The crystal's O₂ or O₃ groups have unpaired electrons, which r²SCAN spreads into a band. The superoxides of K, Rb and Cs are really insulators (Kováčik et al., 2012, arXiv:1206.1423), and this crystal may well be one too."]}}